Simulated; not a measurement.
{"formula": "SnNb2O6", "space_group": "R3m", "property": "elastic stiffness", "method": {"name": "r²SCAN, from the stresses under small strains with the atoms relaxed, at 0 K", "program": "dft", "known_error": "In our tests of r²SCAN on semiconductors and insulators without moments, the bulk modulus was typically 6% from the measured one (167 crystals), and the shear modulus 4%, mostly too high (57)."}, "notes": ["The values leave out spin–orbit coupling.", "The remaining notes are on the crystal's structure and ground state.", "The gap in r²SCAN is typically 20 to 30% too narrow, by our tests."], "caution": "Some of these results are doubtful; see the notes after them.", "structure": {"cell": {"a": 10.583, "c": 11.589}, "sites": [["Sn", "3a", 0, 0, 0], ["Sn", "3a", 0, 0, 0.2716], ["Sn", "3a", 0, 0, 0.6116], ["Nb", "18c", 0.0169, 0.3383, 0.1366], ["O", "9b", 0.0892, 0.9108, 0.1287], ["O", "9b", 0.1554, 0.8446, 0.789], ["O", "9b", 0.1799, 0.8201, 0.5136], ["O", "9b", 0.2339, 0.7661, 0.1764], ["O", "18c", 0.0499, 0.381, 0.9837]], "relaxed_in": "r²SCAN", "starting_structure": "a guess, made by putting other elements into another crystal's structure, and relaxing or resizing it with learned potentials"}, "values": {"bulk_modulus_GPa": null, "shear_modulus_GPa": null, "young_modulus_GPa": null, "poisson_ratio": null, "elastically_stable": null, "elastic_constants_GPa": null, "density_g_per_cm3": 5.32}, "ground_state": {"method": "r²SCAN", "program": "dft", "energy_above_hull_meV_per_atom": 30, "magnetic_order": "none"}, "notes_on_the_results": {"notes": ["A strain of about 1% moves atoms by up to 0.86 Å, and that cell ends about 10 meV per atom below the relaxed crystal. So the crystal is unstable, or only a small barrier keeps it from a lower structure, and there are no reliable elastic constants. Atoms of the site Sn2, counting that element's sites in the structure's order, move furthest, one of them roughly along [1−1−1], under the strain ε₃ = −1%, ε₄ = −0.7%, ε₅ = +1.3% (x along a and y in the plane of a and b).", "A linear fit to the stresses all the same gives, in GPa, C₁₁ = 173, C₁₂ = 74.8, C₁₃ = 43.1, C₃₃ = 121, C₄₄ = 22.9, C₁₄ = 4.5 (atoms relaxed under strains of about 1%, x along a and y in the plane of a and b). Hill's mean of those gives a bulk modulus of 85.2 GPa and a shear modulus of 36.3 GPa. These numbers may be far off, and don't count as results.", "That fit includes the lower structure's stress, so its numbers aren't this crystal's.", "The remaining notes are on the crystal's structure and ground state.", "The crystal lies 30 meV per atom above another structure of this formula, a measured one (COD 9004194) in space group C2/c."]}, "run_times": {"this_property": ["r²SCAN relaxation in a fixed cell for the elastic constants, 4 runs (27 atoms, 54 k-points): from 56 s (7 steps) to 98 s (11 steps) on 16 vCPUs (AMD EPYC), summing to 4.6 min."]}}